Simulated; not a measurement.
{"formula": "LaInTeO6", "space_group": "P312", "property": "Seebeck coefficient against doping and temperature", "of": {"carriers": "electrons"}, "method": {"name": "Boltzmann equation at a constant relaxation time, on HSE06's bands with spin–orbit coupling, as our own script fitted them to its levels and r²SCAN's", "program": "The DFT code and BoltzTraP2 26.3.1", "known_error": "In our only tests with gaps over 1 eV in r²SCAN, on three oxides and TiCoSb, whose gaps reach 2.2 eV, it fell short of all 14 measured coefficients, typically by a third."}, "notes": ["BoltzTraP2 interpolated the bands from 58 k-points that symmetry leaves distinct, and misses further points near the edges by about 2 meV.", "Each mass is that of one parabolic band with as many electrons and the same conductivity or Seebeck coefficient.", "The values without an axis are for grains of all orientations side by side.", "While one sign of carrier conducts, the coefficient depends on how the relaxation time changes with energy, and not on its length. The second set of values has scattering in proportion to the density of states, which in doped crystals missed measurements by more, nearly always falling short, and sometimes had the wrong sign.", "The highest power factor is sought among the dopings of 10¹⁷ to 10²¹ per cm³ that give the coefficient the carriers' own sign, and leave the Fermi level within 0.5 eV of the gap.", "Doping only moves the Fermi level in the static crystal's bands, which is crude at 10²¹ per cm³. Phonon drag and polarons are left out, and whether the crystal can be so doped or so heated isn't calculated.", "The remaining notes are on the crystal's structure and ground state.", "The gap in r²SCAN is typically 20 to 30% too narrow, by our tests."], "caution": "Some of these results are doubtful; see the notes after them.", "structure": {"cell": {"a": 5.402, "c": 5.137}, "sites": [["La", "1a", 0, 0, 0], ["In", "1d", "1/3", "2/3", 0.5], ["Te", "1f", "2/3", "1/3", 0.5], ["O", "6l", 0.38, 0.0317, 0.7144]], "relaxed_in": "r²SCAN", "starting_structure": "a calculated one from the Alexandria database"}, "values": {"net_doping_per_cm3": [1e+18, 1e+19, 1e+20, 1e+21], "seebeck_coefficient_microvolt_per_K": {"300 K": [-398, -208, -66, null], "600 K": [-489, -293, -121, null], "900 K": [-543, -346, -163, null]}, "seebeck_coefficient_with_scattering_by_density_of_states_microvolt_per_K": {"300 K": [-346, -163, -40, null], "600 K": [-437, -243, -80, null], "900 K": [-488, -292, -114, null]}, "seebeck_coefficient_by_axis_microvolt_per_K": {"a": {"300 K": [-397, -208, -66, null], "600 K": [-489, -293, -121, null], "900 K": [-543, -346, -163, null]}, "c": {"300 K": [-398, -208, -66, null], "600 K": [-489, -293, -121, null], "900 K": [-543, -346, -163, null]}}, "conductivity_over_relaxation_time_1e18_per_ohm_m_s": {"300 K": [0.058, 0.57, 5.3, null], "600 K": [0.055, 0.55, 5.2, null], "900 K": [0.052, 0.52, 4.9, null]}, "conductivity_over_relaxation_time_by_axis_1e18_per_ohm_m_s": {"a": {"300 K": [0.06, 0.6, 5.6, null], "600 K": [0.057, 0.57, 5.4, null], "900 K": [0.054, 0.54, 5.1, null]}, "c": {"300 K": [0.053, 0.52, 4.9, null], "600 K": [0.05, 0.5, 4.7, null], "900 K": [0.048, 0.47, 4.5, null]}}, "fermi_level_above_the_conduction_band_bottom_eV": {"300 K": [-0.05, 0.02, 0.15, null], "600 K": [-0.16, -0.04, 0.14, null], "900 K": [-0.3, -0.11, 0.11, null]}, "conductivity_mass_in_electron_masses": {"300 K": [0.49, 0.49, 0.53, null], "600 K": [0.51, 0.52, 0.55, null], "900 K": [0.54, 0.54, 0.57, null]}, "seebeck_mass_in_electron_masses": {"300 K": [0.47, 0.48, 0.49, null], "600 K": [0.48, 0.48, 0.49, null], "900 K": [0.49, 0.49, 0.5, null]}, "highest_power_factor_over_relaxation_time_1e10_W_per_m_K2_s": {"300 K": 2.8, "600 K": 7.6, "900 K": 13}, "doping_at_that_power_factor_per_cm3": {"300 K": 3e+19, "600 K": 8e+19, "900 K": 1e+20}, "seebeck_coefficient_at_that_power_factor_microvolt_per_K": {"300 K": -131, "600 K": -136, "900 K": -142}, "gap_of_these_bands_eV": 4.67}, "ground_state": {"method": "r²SCAN", "program": "dft", "energy_above_hull_meV_per_atom": 13, "magnetic_order": "none"}, "notes_on_the_results": {"notes": ["The bands are r²SCAN's, corrected by a fit to HSE06's own levels at 43 k-points. Near the edges the fit misses a point that is left out of it by about 4 meV, on average.", "The bands have a gap of 4.67 eV, against a gap of 3.61 eV in r²SCAN with spin–orbit coupling. HSE06 places f bands only roughly, so these results would be unreliable if the narrow f bands of La lay near a band edge, which this calculation doesn't tell.", "Within 0.3 eV of their bottom, the conduction bands have minima at Γ (one valley).", "A null Seebeck coefficient at one doping is where the Fermi level would lie over 0.5 eV beyond the gap, which wasn't calculated."]}, "run_times": {"this_property": ["r²SCAN+SOC single point with band energies, 2 runs (9 atoms, 81 k-points): 16 s (bands at 42 k-points) and 24 s (bands at 52 k-points) on 16 vCPUs (Intel Xeon).", "r²SCAN+SOC single point with band energies, 2 runs (9 atoms, 81 k-points): 11 s (bands at 4 k-points) and 13 s (bands at 13 k-points) on 4 vCPUs (AMD EPYC).", "Gaussian-process model of a hybrid's correction to the bands, 3 runs: 1 to 2 s each on 4 vCPUs (AMD EPYC), summing to 5 s.", "HSE06+SOC single point with band energies, 2 runs (9 atoms, 4×4×4 k-mesh, light settings): 1.7 min (bands at 12 k-points) and 4.9 min (bands at 18 k-points) on 16 vCPUs (Intel Xeon).", "BoltzTraP2, band interpolation and Boltzmann transport (9 atoms, 18 bands, 58 irreducible k-points): 8 s on 4 vCPUs (AMD EPYC).", "BoltzTraP2, band interpolation and search for valleys (9 atoms, 18 bands, 58 irreducible k-points): 3 s on 4 vCPUs (AMD EPYC).", "Together these used 2.0 vCPU-hours."]}}